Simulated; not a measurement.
{"series": "Ions by the loss of OEt from SiMeₙ(OEt)2, in the gas", "what_changes": "the number of Me ligands, n", "about": "These values are gathered from the members' own records, and the series may have further members that aren't given here. A pair of members is compared in the methods that have both. The methods disagree on it if two put it in opposite orders, each by more than any stated margin, and it's otherwise too close to tell if one is within that margin. Signs are counted likewise. A percentage is null where the mean size is within the margin. Agreement between methods doesn't show that they're right.", "quantities": [{"quantity": "the threshold at 0 K of dissociative attachment, with the electron on what is lost, in eV", "methods_and_checks": ["A threshold is the least energy that an electron has to bring for the parts at rest, with no barrier or resonance calculated, and a negative one means that the step gives out energy. Single points in PySCF, in a triple-zeta basis with diffuse functions (quadruple zeta for CCSD(T)), on ωB97X-D3(BJ) structures, with a shared spin–orbit shift and, unless the value is vertical, zero-point energy. A member may never have been made. Each ion has the lowest form that any start reached. Other isomers weren't searched for, and may lie lower. Thresholds of attachment aren't checked against measurements."], "members": [{"member": "e⁻ + Si(OEt)2 → Si(OEt) + OEt⁻", "ωB97M-V": 3.22, "PBE0-D3(BJ)": 3.04, "r²SCAN-D4": 2.99, "B2GP-PLYP-D3(BJ)": 3.14, "CCSD(T)": 3.16}, {"member": "e⁻ + SiMe(OEt)2 → SiMe(OEt) + OEt⁻", "ωB97M-V": 1.58, "PBE0-D3(BJ)": 1.82, "r²SCAN-D4": 1.88, "B2GP-PLYP-D3(BJ)": 1.77, "CCSD(T)": 1.69}, {"member": "e⁻ + SiMe2(OEt)2 → SiMe2(OEt) + OEt⁻", "ωB97M-V": 3.65, "PBE0-D3(BJ)": 3.39, "r²SCAN-D4": 3.32, "B2GP-PLYP-D3(BJ)": 3.55, "CCSD(T)": 3.61}], "agreement": {"margin": 0.05, "all methods": {"on_each_member's_sign": {"agree": 3, "disagree": 0}, "on_each_pair's_order": {"agree": 3, "disagree": 0}}, "PBE0-D3(BJ) against ωB97M-V": {"on_each_member's_sign": {"agree": 3, "disagree": 0}, "on_each_pair's_order": {"agree": 3, "disagree": 0}, "mean_difference": -0.0667, "mean_absolute_difference_as_percent_of_the_mean_size": 8.0, "mean_absolute_difference_in_changes_between_members_as_percent_of_their_mean_size": 24.2}, "r²SCAN-D4 against ωB97M-V": {"on_each_member's_sign": {"agree": 3, "disagree": 0}, "on_each_pair's_order": {"agree": 3, "disagree": 0}, "mean_difference": -0.0867, "mean_absolute_difference_as_percent_of_the_mean_size": 10.2, "mean_absolute_difference_in_changes_between_members_as_percent_of_their_mean_size": 30.4}, "B2GP-PLYP-D3(BJ) against ωB97M-V": {"on_each_member's_sign": {"agree": 3, "disagree": 0}, "on_each_pair's_order": {"agree": 3, "disagree": 0}, "mean_difference": 0.00333, "mean_absolute_difference_as_percent_of_the_mean_size": 4.4, "mean_absolute_difference_in_changes_between_members_as_percent_of_their_mean_size": 14.0}, "CCSD(T) against ωB97M-V": {"on_each_member's_sign": {"agree": 3, "disagree": 0}, "on_each_pair's_order": {"agree": 3, "disagree": 0}, "mean_difference": 0.00333, "mean_absolute_difference_as_percent_of_the_mean_size": 2.5, "mean_absolute_difference_in_changes_between_members_as_percent_of_their_mean_size": 8.2}}}, {"quantity": "the threshold at 0 K of dissociative ionisation, in eV", "methods_and_checks": ["A threshold is the least energy that an electron has to bring for the parts at rest, with no barrier or resonance calculated, and a negative one means that the step gives out energy. Single points in PySCF, in a triple-zeta basis with diffuse functions (quadruple zeta for CCSD(T)), on ωB97X-D3(BJ) structures, with a shared spin–orbit shift and, unless the value is vertical, zero-point energy. A member may never have been made. Each ion has the lowest form that any start reached. Other isomers weren't searched for, and may lie lower. The check that follows covers only the members that are marked as within it. On 16 measured thresholds of dissociative ionisation (of halomethanes, three hydrides and three carbonyls), ωB97M-V is off by a mean of 0.25 eV (2.1%), which passes the limit of 3% that was set beforehand, as do its trends."], "members": [{"member": "e⁻ + Si(OEt)2 → Si(OEt)⁺ + OEt + 2 e⁻", "note": "OEt keeps 1 imaginary mode, of up to 64i cm⁻¹, which pushing the atoms that way didn't remove.", "ωB97M-V": 10.68, "PBE0-D3(BJ)": 10.72, "r²SCAN-D4": 10.73, "B2GP-PLYP-D3(BJ)": 10.78, "CCSD(T)": 10.91}, {"member": "e⁻ + SiMe(OEt)2 → SiMe(OEt)⁺ + OEt + 2 e⁻", "note": "OEt keeps 1 imaginary mode, of up to 64i cm⁻¹, which pushing the atoms that way didn't remove.", "ωB97M-V": 10.95, "PBE0-D3(BJ)": 10.93, "r²SCAN-D4": 10.92, "B2GP-PLYP-D3(BJ)": 11.08, "CCSD(T)": 11.24}, {"member": "e⁻ + SiMe2(OEt)2 → SiMe2(OEt)⁺ + OEt + 2 e⁻", "note": "OEt keeps 1 imaginary mode, of up to 64i cm⁻¹, which pushing the atoms that way didn't remove.", "ωB97M-V": 10.95, "PBE0-D3(BJ)": 10.79, "r²SCAN-D4": 10.8, "B2GP-PLYP-D3(BJ)": 10.99, "CCSD(T)": 11.18}], "agreement": {"margin": 0.05, "all methods": {"on_each_member's_sign": {"agree": 3, "disagree": 0}, "on_each_pair's_order": {"agree": 2, "disagree": 0, "too_close_to_tell": 1}}, "PBE0-D3(BJ) against ωB97M-V": {"on_each_member's_sign": {"agree": 3, "disagree": 0}, "on_each_pair's_order": {"agree": 2, "disagree": 0, "too_close_to_tell": 1}, "mean_difference": -0.0467, "mean_absolute_difference_as_percent_of_the_mean_size": 0.7, "mean_absolute_difference_in_changes_between_members_as_percent_of_their_mean_size": 74.1}, "r²SCAN-D4 against ωB97M-V": {"on_each_member's_sign": {"agree": 3, "disagree": 0}, "on_each_pair's_order": {"agree": 2, "disagree": 0, "too_close_to_tell": 1}, "mean_difference": -0.0433, "mean_absolute_difference_as_percent_of_the_mean_size": 0.7, "mean_absolute_difference_in_changes_between_members_as_percent_of_their_mean_size": 74.1}, "B2GP-PLYP-D3(BJ) against ωB97M-V": {"on_each_member's_sign": {"agree": 3, "disagree": 0}, "on_each_pair's_order": {"agree": 2, "disagree": 0, "too_close_to_tell": 1}, "mean_difference": 0.09, "mean_absolute_difference_as_percent_of_the_mean_size": 0.8, "mean_absolute_difference_in_changes_between_members_as_percent_of_their_mean_size": 33.3}, "CCSD(T) against ωB97M-V": {"on_each_member's_sign": {"agree": 3, "disagree": 0}, "on_each_pair's_order": {"agree": 2, "disagree": 0, "too_close_to_tell": 1}, "mean_difference": 0.25, "mean_absolute_difference_as_percent_of_the_mean_size": 2.3, "mean_absolute_difference_in_changes_between_members_as_percent_of_their_mean_size": 22.2}}}, {"quantity": "the threshold at 0 K of dissociative attachment, with the electron on what remains, in eV", "methods_and_checks": ["A threshold is the least energy that an electron has to bring for the parts at rest, with no barrier or resonance calculated, and a negative one means that the step gives out energy. Single points in PySCF, in a triple-zeta basis with diffuse functions (quadruple zeta for CCSD(T)), on ωB97X-D3(BJ) structures, with a shared spin–orbit shift and, unless the value is vertical, zero-point energy. A member may never have been made. Each ion has the lowest form that any start reached. Other isomers weren't searched for, and may lie lower. Thresholds of attachment aren't checked against measurements."], "members": [{"member": "e⁻ + Si(OEt)2 → Si(OEt)⁻ + OEt", "note": "OEt keeps 1 imaginary mode, of up to 64i cm⁻¹, which pushing the atoms that way didn't remove.", "ωB97M-V": 4.42, "PBE0-D3(BJ)": 3.95, "r²SCAN-D4": 3.87, "B2GP-PLYP-D3(BJ)": 4.38, "CCSD(T)": 4.37}, {"member": "e⁻ + SiMe(OEt)2 → SiMe(OEt)⁻ + OEt", "note": "OEt keeps 1 imaginary mode, of up to 64i cm⁻¹, which pushing the atoms that way didn't remove.", "ωB97M-V": 3.13, "PBE0-D3(BJ)": 3.06, "r²SCAN-D4": 3.08, "B2GP-PLYP-D3(BJ)": 3.33, "CCSD(T)": 3.26}, {"member": "e⁻ + SiMe2(OEt)2 → SiMe2(OEt)⁻ + OEt", "note": "OEt keeps 1 imaginary mode, of up to 64i cm⁻¹, which pushing the atoms that way didn't remove.", "ωB97M-V": 4.16, "PBE0-D3(BJ)": 4.02, "r²SCAN-D4": 4.02, "B2GP-PLYP-D3(BJ)": 4.29, "CCSD(T)": 4.25}], "agreement": {"margin": 0.05, "all methods": {"on_each_member's_sign": {"agree": 3, "disagree": 0}, "on_each_pair's_order": {"agree": 2, "disagree": 1}}, "PBE0-D3(BJ) against ωB97M-V": {"on_each_member's_sign": {"agree": 3, "disagree": 0}, "on_each_pair's_order": {"agree": 2, "disagree": 1}, "mean_difference": -0.227, "mean_absolute_difference_as_percent_of_the_mean_size": 5.8, "mean_absolute_difference_in_changes_between_members_as_percent_of_their_mean_size": 31.0}, "r²SCAN-D4 against ωB97M-V": {"on_each_member's_sign": {"agree": 3, "disagree": 0}, "on_each_pair's_order": {"agree": 2, "disagree": 1}, "mean_difference": -0.247, "mean_absolute_difference_as_percent_of_the_mean_size": 6.3, "mean_absolute_difference_in_changes_between_members_as_percent_of_their_mean_size": 38.8}, "B2GP-PLYP-D3(BJ) against ωB97M-V": {"on_each_member's_sign": {"agree": 3, "disagree": 0}, "on_each_pair's_order": {"agree": 3, "disagree": 0}, "mean_difference": 0.0967, "mean_absolute_difference_as_percent_of_the_mean_size": 3.2, "mean_absolute_difference_in_changes_between_members_as_percent_of_their_mean_size": 18.6}, "CCSD(T) against ωB97M-V": {"on_each_member's_sign": {"agree": 3, "disagree": 0}, "on_each_pair's_order": {"agree": 3, "disagree": 0}, "mean_difference": 0.0567, "mean_absolute_difference_as_percent_of_the_mean_size": 2.3, "mean_absolute_difference_in_changes_between_members_as_percent_of_their_mean_size": 14.0}}}]}